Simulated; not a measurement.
{"formula": "CrZn5", "space_group": "Cmmm", "property": "magnetic ordering temperature, exchange couplings and magnons", "method": {"name": "r²SCAN linear response, with a classical Monte Carlo", "program": "The DFT code and UppASD 6.0.2"}, "notes": ["The spins are turned slightly, with all the electrons free to relax, and the energy is mapped on E = −Σ J e·e over pairs of unit vectors, so a positive J favours parallel spins.", "The model leaves out anisotropy, which can hold a collinear order against a small gain.", "The Curie–Weiss temperature is much rougher than an ordering temperature, and can have the wrong sign where couplings compete.", "A coupling's neighbours are the number of such pairs that an atom of its first site has, on average.", "The remaining notes are on the crystal's structure and ground state.", "r²SCAN puts the magnetic metals Cr, Fe and Co too low in energy beside many of their compounds, so one that has been made can seem unstable, most of all where that element is among its competing phases.", "A non-collinear magnetic order, of which none was calculated, may be lower.", "r²SCAN can give a metal moments that are too large, or that the real one lacks, and can choose the wrong order."], "caution": "Some of these results are doubtful; see the notes after them.", "structure": {"cell": {"a": 3.792, "b": 11.47, "c": 3.911}, "sites": [["Cr", "2a", 0, 0, 0], ["Zn", "2c", 0.5, 0, 0.5], ["Zn", "4i", 0, 0.3291, 0], ["Zn", "4j", 0, 0.1638, 0.5]], "relaxed_in": "r²SCAN", "starting_structure": "a calculated one from the Alexandria database"}, "values": {"neel_temperature_K": null, "mean_field_temperature_K": null, "curie_weiss_temperature_K": 133, "model_keeps_the_order": false, "magnon_bandwidth_meV": null, "mean_spins_with_what_they_induce_μB": {"Cr": 3.35}, "chief_couplings": [{"pair": "Cr–Cr", "distance_Å": 3.79, "neighbours": 2, "spins": "opposed", "J_meV": 17.9}, {"pair": "Cr–Cr", "distance_Å": 3.91, "neighbours": 2, "spins": "parallel", "J_meV": 21.4}, {"pair": "Cr–Cr", "distance_Å": 5.45, "neighbours": 4, "spins": "opposed", "J_meV": -20.2}, {"pair": "Cr–Cr", "distance_Å": 6.04, "neighbours": 2, "spins": "parallel", "J_meV": 6.6}, {"pair": "Cr–Cr", "distance_Å": 6.04, "neighbours": 2, "spins": "opposed", "J_meV": 4.7}, {"pair": "Cr–Cr", "distance_Å": 7.2, "neighbours": 8, "spins": "half opposed", "J_meV": -3.0}, {"pair": "Cr–Cr", "distance_Å": 8.08, "neighbours": 2, "spins": "opposed", "J_meV": -5.3}, {"pair": "Cr–Cr", "distance_Å": 8.08, "neighbours": 2, "spins": "parallel", "J_meV": -2.1}, {"pair": "Cr–Cr", "distance_Å": 8.97, "neighbours": 8, "spins": "half opposed", "J_meV": 8.2}]}, "ground_state": {"method": "r²SCAN", "program": "dft", "energy_above_hull_meV_per_atom": 53, "magnetic_order": "antiferromagnetic"}, "notes_on_the_results": {"notes": ["In this calculation it is a metal.", "All of one atom's couplings add up to: Cr +132 meV. In such a sum each counts as positive where it favours this order. The model fades them out between 12 and 24 Å, and each sum is of the faded ones, though the chief couplings are given whole. Couplings that aren't listed change these sums markedly. Pairs that the crystal's symmetry relates have different couplings in this order, which no Heisenberg model on a rigid lattice would give. One cause may be that the order strains the cell, so that the pairs' lengths differ from those listed by up to 0.06 Å. The couplings are therefore averaged, and then add up to: Cr +127 meV. In the model, parallel spins lie 46 meV per spin above this order, with the structure held.", "Cooled in UppASD, the model ends in a spiral or canted state, 2.8 meV per spin below this order. That gain is 4.2% of the cooled state's energy. In that state the Cr–Cr pairs at 8.97 Å that are opposed in this order have a mean cosine of +0.85, and the Cr–Cr pairs at 11.75 Å that are parallel in this order have a mean cosine of −0.99. That is for the averaged couplings. With those that were calculated, a small turn lowers this order's energy.", "In a classical Monte Carlo (UppASD) the cooled state orders at 371 K, against 506 K in mean field. Since that state isn't the collinear order that was calculated, neither of its temperatures is given as a value. Couplings from small turns may not hold so far from the calculated order, so they suggest only that turning some spins would lower it.", "The response is on a k-mesh of 588 points, with a smearing of 0.1 eV.", "A metal's distant couplings converge slowly. In our test on 142 metals of up to 16 atoms, by the force theorem, a k-mesh 1.5 times as fine, with the couplings faded out by 36 Å, changed the mean-field temperature by a median 1%. It changed those stiffnesses and magnon speeds that we would give as values by a median 3%, and one in ten by over 14%, and it reversed the order's stability against small turns in 9 of the metals.", "The remaining notes are on the crystal's structure and ground state.", "In its magnetic order, a distortion strains the crystal by up to 0.9% and shifts atoms by up to 0.01 Å, which is averaged out in the structure that is given."]}, "run_times": {"this_property": ["r²SCAN single point (12 atoms, 96 k-points, spin-polarised, light settings): 12 s on 4 vCPUs (AMD EPYC).", "r²SCAN single point with exchange couplings (12 atoms, 588 k-points, spin-polarised): 13 min on 16 vCPUs (Intel Xeon).", "UppASD, classical Heisenberg Monte Carlo temperature scan with the model's ground state (2 spins and 672 couplings per cell, supercells of some thousands of spins): 11 min on 2 vCPUs (Intel Xeon).", "Together these used 3.8 vCPU-hours."]}}